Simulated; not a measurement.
{"material": "amorphous Si₃₈Sc₂₇Ta₂₇Al₈ oxynitride with 23% N", "family": "silicate, aluminate and oxynitride glasses", "design": {"Al": 8, "Mg": 0, "Sr": 0, "La": 0, "Y": 0, "Sc": 27, "Ta": 27, "Ti": 0, "nitrogen": 23}, "nominal_atomic_percent": {"Si": 13.78, "Sc": 9.79, "Ta": 9.79, "Al": 2.9, "O": 49.08, "N": 14.66}, "method": "A learned potential (a NEP fitted to r²SCAN) cooled 16 melts of about 401 atoms from 3676 K at 7 K/ps in LAMMPS. Anions were kept from pairing in the melts, and any percentage of N in the name is of the anions. The densities and neighbours are the potential's, at 300 K, over the 16 that stayed amorphous. The mean coordination counts the anions around a cation, which lie within 2.4 Å of Al, 2.75 Å of Sc, 2.1 Å of Si and 2.6 Å of Ta, or 0.1 Å more for nitrogen. The neighbours are counted in the same way. The rest are means over small cells, which the potential quenched faster. r²SCAN in the DFT code relaxed the atoms without spin, in a cell whose volume the potential had set, and HSE06 was run on the result. A gap lies between a cell's highest filled and lowest empty levels at Γ, so tail and defect states count. The formation energy is from the elements' crystals and O₂ and N₂ molecules, with no correction. The quench is many orders of magnitude faster than any real melt's, and the glass has no hydrogen or pores, so a deposited film may be denser or lighter. This composition may crystallise, unmix or lose nitrogen when it is really melted.", "check_against_measurements": {"summary": "This method's density was compared with 56 measurements on bulk silicate, aluminate and oxynitride glasses, of which 23 were new after the potential's last refit. It was 4% low on average and 11% low at worst, in the only glass with Ta, and a change between two glasses was off by 3.7% (root mean square). Only one glass had Ti, and every one with nitrogen also had Mg, Sr, Sc, Y or La. The number density is the same quantity over the known mean mass, so it has the same errors. No deposited film was compared, and nor was any gap, formation energy or coordination number.", "properties": {"density": {"bar": "met", "least_change_taken_as_resolved": "8%"}, "number density": {"bar": "met", "least_change_taken_as_resolved": "8%"}}}, "density_g_per_cm3": {"mean": 4.602, "standard_error": 0.014}, "atoms_per_nm3": {"mean": 75.546, "standard_error": 0.209}, "mean_coordination": {"mean": 4.895, "standard_error": 0.012}, "formation_energy_ev_per_atom": {"mean": -2.642, "standard_error": 0.005}, "r2scan_gap_ev": {"mean": 2.85, "standard_error": 0.075}, "hse06_gap_ev": {"mean": 3.744, "standard_error": 0.084}, "each_glass_density_g_per_cm3": [4.601, 4.586, 4.61, 4.589, 4.546, 4.711, 4.639, 4.512, 4.595, 4.611, 4.49, 4.587, 4.669, 4.6, 4.597, 4.681], "neighbours": {"Al": {"O": {"number": 3.591, "distance_angstrom": 1.815}, "N": {"number": 0.769, "distance_angstrom": 1.888}}, "Sc": {"O": {"number": 4.801, "distance_angstrom": 2.172}, "N": {"number": 0.987, "distance_angstrom": 2.272}}, "Si": {"O": {"number": 2.796, "distance_angstrom": 1.644}, "N": {"number": 1.212, "distance_angstrom": 1.716}}, "Ta": {"O": {"number": 3.553, "distance_angstrom": 2.018}, "N": {"number": 1.854, "distance_angstrom": 2.023}}}, "small_cells": {"asked": 6, "relaxed": 6, "with_hse06": 6, "whose_relaxation_ended_early": 0, "with_crystalline_order": 0}, "run_times": ["a learned potential's quench at 7 K/ps in LAMMPS, 4 melts to a run, 4 runs (400 to 403 atoms): 3,195 to 3,935 s each on 4 vCPUs (AMD EPYC).", "a learned potential's quench of 6 small cells in LAMMPS (80 atoms): 188 s on 4 vCPUs (AMD EPYC).", "r²SCAN relaxation, 6 runs (77 to 80 atoms): 20 to 128 s each on 16 vCPUs (AMD EPYC, Intel Xeon).", "r²SCAN single point, 6 runs (77 to 80 atoms): 9 to 13 s each on 16 vCPUs (AMD EPYC, Intel Xeon).", "HSE06 single point, 6 runs (77 to 80 atoms): 15 to 26 s each on 16 vCPUs (AMD EPYC, Intel Xeon)."]}